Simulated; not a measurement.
{"series": "Al–P pairs in conductors", "what_changes": "the host", "about": "These values are gathered from the members' own records, and the series may have further members that aren't given here. A pair of members is compared in the methods that have both. The methods disagree on it if two put it in opposite orders, each by more than any stated margin, and it's otherwise too close to tell if one is within that margin. Signs are counted likewise. A percentage is null where the mean size is within the margin. Agreement between methods doesn't show that they're right.", "quantities": [{"quantity": "the greatest binding energy among the forms calculated, positive where the two attract, in eV", "methods_and_checks": ["Plane-wave PAW DFT in VASP 6.6.1, at 0 K and with no zero-point energy, in one periodic supercell of the ideal crystal. The learned potential PET-MAD proposed starts, and r²SCAN relaxed them. PBEsol and RPBE are single points on those structures, scaled to each one's own volume, and might themselves prefer others. All three share r²SCAN's corrections for a denser k-mesh and for elastic images. Against five measured pairs of substitutional metals in Cu and Ag, r²SCAN's mean error is 0.03 eV (29%), and it missed our mark on their differences, so close members may be out of order. It binds six measured pairs with interstitial guests in Nb and Ta 8 to 80% too weakly, which met our mark for two interstitials, and missed it for an interstitial with a substitutional guest. Compounds haven't been checked. In three tests in Al and Cu, a larger cell moved r²SCAN's values by 0.001 to 0.08 eV (2 to 60%)."], "members": [{"member": "Cu, with Al (in place of Cu) and P (in place of Cu)", "note": "r²SCAN's are 4.40 Å apart. Its own record lists doubts.", "r²SCAN": -0.004, "PBEsol": -0.007, "RPBE": 0.013}, {"member": "Mo, with Al (in place of Mo) and P (in place of Mo)", "note": "r²SCAN's are 5.22 Å apart. Its own record lists doubts.", "r²SCAN": 0.027, "PBEsol": 0.031, "RPBE": 0.023}, {"member": "Ru, with Al (in place of Ru) and P (in place of Ru)", "note": "r²SCAN's are 2.90 Å apart. Its own record lists doubts.", "r²SCAN": 0.136, "PBEsol": 0.143, "RPBE": 0.134}], "agreement": {"margin": 0.02, "all methods": {"on_each_member's_sign": {"agree": 2, "disagree": 0, "too_close_to_tell": 1}, "on_each_pair's_order": {"agree": 2, "disagree": 0, "too_close_to_tell": 1}}, "PBEsol against r²SCAN": {"on_each_member's_sign": {"agree": 2, "disagree": 0, "too_close_to_tell": 1}, "on_each_pair's_order": {"agree": 3, "disagree": 0}, "mean_difference": 0.00267, "mean_absolute_difference_as_percent_of_the_mean_size": 8.4, "mean_absolute_difference_in_changes_between_members_as_percent_of_their_mean_size": 7.1}, "RPBE against r²SCAN": {"on_each_member's_sign": {"agree": 2, "disagree": 0, "too_close_to_tell": 1}, "on_each_pair's_order": {"agree": 2, "disagree": 0, "too_close_to_tell": 1}, "mean_difference": 0.00367, "mean_absolute_difference_as_percent_of_the_mean_size": 13.8, "mean_absolute_difference_in_changes_between_members_as_percent_of_their_mean_size": 15.0}}}, {"quantity": "the binding energy of the closest form calculated (r²SCAN's lowest of any within 0.15 Å of the least distance), positive where the two attract, in eV", "methods_and_checks": ["Plane-wave PAW DFT in VASP 6.6.1, at 0 K and with no zero-point energy, in one periodic supercell of the ideal crystal. The learned potential PET-MAD proposed starts, and r²SCAN relaxed them. PBEsol and RPBE are single points on those structures, scaled to each one's own volume, and might themselves prefer others. All three share r²SCAN's corrections for a denser k-mesh and for elastic images. Against five measured pairs of substitutional metals in Cu and Ag, r²SCAN's mean error is 0.03 eV (29%), and it missed our mark on their differences, so close members may be out of order. It binds six measured pairs with interstitial guests in Nb and Ta 8 to 80% too weakly, which met our mark for two interstitials, and missed it for an interstitial with a substitutional guest. Compounds haven't been checked. In three tests in Al and Cu, a larger cell moved r²SCAN's values by 0.001 to 0.08 eV (2 to 60%)."], "members": [{"member": "Cu, with Al (in place of Cu) and P (in place of Cu)", "note": "r²SCAN's are 2.71 Å apart. Its own record lists doubts.", "r²SCAN": -0.132, "PBEsol": -0.12, "RPBE": -0.065}, {"member": "Mo, with Al (in place of Mo) and P (in place of Mo)", "note": "r²SCAN's are 2.90 Å apart. Its own record lists doubts.", "r²SCAN": -0.423, "PBEsol": -0.398, "RPBE": -0.376}, {"member": "Ru, with Al (in place of Ru) and P (in place of Ru)", "note": "r²SCAN's are 2.90 Å apart. Its own record lists doubts.", "r²SCAN": 0.136, "PBEsol": 0.143, "RPBE": 0.134}], "agreement": {"margin": 0.02, "all methods": {"on_each_member's_sign": {"agree": 3, "disagree": 0}, "on_each_pair's_order": {"agree": 3, "disagree": 0}}, "PBEsol against r²SCAN": {"on_each_member's_sign": {"agree": 3, "disagree": 0}, "on_each_pair's_order": {"agree": 3, "disagree": 0}, "mean_difference": 0.0147, "mean_absolute_difference_as_percent_of_the_mean_size": 6.4, "mean_absolute_difference_in_changes_between_members_as_percent_of_their_mean_size": 3.2}, "RPBE against r²SCAN": {"on_each_member's_sign": {"agree": 3, "disagree": 0}, "on_each_pair's_order": {"agree": 3, "disagree": 0}, "mean_difference": 0.0373, "mean_absolute_difference_as_percent_of_the_mean_size": 16.8, "mean_absolute_difference_in_changes_between_members_as_percent_of_their_mean_size": 12.3}}}]}